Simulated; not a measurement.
{"formula": "Sr2CeTi2O7", "space_group": "I4/mmm", "property": "band gap", "method": {"name": "HSE06, without phonons or spin–orbit coupling", "program": "dft", "known_error": "In our tests HSE06 left no gap in two magnets that are measured to have one of about 1 eV or more."}, "notes": ["The calculation keeps the crystal's symmetry, so it could miss a gap that needs orbitals or charges to order, or atoms to pair.", "The remaining notes are on the crystal's structure and ground state.", "r²SCAN+U can choose the wrong magnetic order, or give one to a crystal that really has none."], "caution": "The crystal's structure or ground state is in some doubt; see the notes after the results.", "structure": {"cell": {"a": 3.937, "c": 20.211}, "sites": [["Sr", "4e", 0, 0, 0.1835], ["Ce", "2a", 0, 0, 0], ["Ti", "4e", 0, 0, 0.4016], ["O", "2b", 0, 0, 0.5], ["O", "4e", 0, 0, 0.3053], ["O", "8g", 0, 0.5, 0.0916]], "relaxed_in": "r²SCAN+U (U = 1 eV on Ce and 1.4 eV on Ti)", "starting_structure": "a calculated one, made by putting other elements into a structure from the Materials Project or the Crystallography Open Database and relaxing it with the learned potential PET-OMat"}, "values": {"band_gap_eV": 0.0, "sizes_of_the_largest_moments_within_atomic_spheres_μB": {"Ce": 0.97, "Ti": 0.29}}, "ground_state": {"method": "r²SCAN+U", "program": "dft", "energy_above_hull_meV_per_atom": 27, "band_gap_eV": 0.0, "magnetic_order": "antiferromagnetic"}, "notes_on_the_results": {"notes": ["The remaining notes are on the crystal's structure and ground state.", "In its magnetic order, a distortion strains the crystal by up to 0.4%, which is averaged out in the structure that is given.", "The ground state's Fermi level lies about 0.9 eV above a gap of about 0.8 eV, with 2 electrons between them for every 24 atoms.", "The crystal comes out as a metal with its U, which suits insulators: a U favours moments, and an order of charges or orbitals that would open a gap can be missed."]}, "run_times": {"this_property": ["HSE06 single point with band energies, 2 runs (24 atoms, 80 k-points, bands at 7 k-points, spin-polarised): 15 to 18 min each on 32 vCPUs (Intel Xeon).", "PBEsol+U single point, 2 runs (24 atoms, 10 k-points, spin-polarised): 30 to 31 s each on 4 vCPUs (Intel Xeon).", "PBEsol+U search for the lowest filling of the orbitals (24 atoms, 10 k-points, spin-polarised, light settings): 7.8 min on 4 vCPUs (Intel Xeon).", "Together these used 18 vCPU-hours."]}}